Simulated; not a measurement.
{"formula": "Ni3Pd12Zn", "space_group": "P4/mmm", "property": "Bader charges", "method": {"name": "r²SCAN, with Bader's analysis of the density", "program": "our DFT code", "known_error": "In our tests on over 100 crystals, our DFT code's and VASP's mean charges of an element differed by 0.01 e in the median, and by about 0.3 e at most, in perchlorates, where our DFT code's match a calculation with all the electrons."}, "notes": ["Sites are numbered by element in the order of the structure's list, and are given only where an element's atoms differ by 0.05 e or more.", "A Bader charge is not an oxidation state: in a salt it's usually smaller, and in an alloy it also counts how the atoms share the space.", "Our own script averages the atoms' charges, and gives any maximum of the density on a bond between two like atoms of a non-metal or metalloid to those atoms.", "Electrons between the atoms, as in an electride, count as an atom's unless the density has a maximum there.", "The remaining notes are on the crystal's structure and ground state.", "r²SCAN can give a metal moments that are too large, or that the real one lacks, and can choose the wrong order."], "caution": "The crystal's structure or ground state is in some doubt; see the notes after the results.", "values": {"mean_charges_e": {"Ni": 0.37, "Pd": -0.14, "Zn": 0.58}, "charges_of_unlike_sites_e": {"Pd1": -0.13, "Pd2": -0.2, "Pd3": -0.12, "Pd4": -0.12, "Pd5": -0.16}, "mean_basin_volumes_Å3": {"Ni": 11.1, "Pd": 15.1, "Zn": 11.1}}, "structure": {"cell": {"a": 3.836, "c": 15.38}, "sites": [["Ni", "1a", 0, 0, 0], ["Ni", "2g", 0, 0, 0.2474], ["Pd", "1c", 0.5, 0.5, 0], ["Pd", "1d", 0.5, 0.5, 0.5], ["Pd", "2h", 0.5, 0.5, 0.2481], ["Pd", "4i", 0, 0.5, 0.1244], ["Pd", "4i", 0, 0.5, 0.3721], ["Zn", "1b", 0, 0, 0.5]], "relaxed_in": "r²SCAN", "starting_structure": "a calculated one from the Alexandria database"}, "ground_state": {"method": "r²SCAN", "program": "our DFT code", "energy_above_hull_meV_per_atom": 49, "magnetic_order": "ferromagnetic", "kind_of_order_is_decided_in_this_method": false}, "notes_on_the_results": {"notes": ["The remaining notes are on the crystal's structure and ground state.", "The magnetic order is undecided, since the lowest states are too close to rank with confidence."]}, "run_times": {"this_property": ["Our DFT code, r²SCAN single point with Bader charges (16 atoms, 864 k-points, spin-polarised): 2.1 min on 16 vCPUs (Intel Xeon)."]}}